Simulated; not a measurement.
{"formula": "NaMgMoF6", "space_group": "P-31c", "property": "magnetic ordering temperature, exchange couplings and magnons", "method": {"name": "r²SCAN+U (U = 2.7 eV on Mo) fit to collinear orders' energies, with a classical Monte Carlo", "program": "The DFT code and UppASD 6.0.2", "known_error": "On oxides and fluorides with a U it was mostly too low, and came within a quarter of the measured ordering temperature for 7 of 9 in our first test but only 1 of 11 in a second, where it gave 0.1 to 2 times the measured one, and it was far too high for a ferromagnetic iodide."}, "notes": ["These values belong to the calculated collinear order, which may well not be the real one, and another order would have others.", "The couplings are from the energies of collinear orders, with the relaxed crystal held. 11 runs were made, in cells of up to 36 atoms. The k-meshes have 24 to 48 points.", "The model leaves out anisotropy, which can hold a collinear order against a small gain.", "The Curie–Weiss temperature is much rougher than an ordering temperature, and can have the wrong sign where couplings compete.", "A coupling's neighbours are the number of such pairs that an atom of its first site has, on average.", "With the same couplings, quantum spins S would have mean-field and Curie–Weiss temperatures (S + 1)/S times as large as these classical ones.", "With a U the couplings and magnons may still be too strong. Classical spins order too low, which can hide that in the temperature.", "The remaining notes are on the crystal's structure and ground state.", "The gap in r²SCAN+U may be too narrow, but a U on Mo or W can also open a gap in a crystal that is really a metal.", "r²SCAN+U can choose the wrong magnetic order, or give one to a crystal that really has none."], "caution": "Some of these results are doubtful; see the notes after them.", "values": {"curie_temperature_K": null, "mean_field_temperature_K": null, "curie_weiss_temperature_K": -0.76, "model_keeps_the_order": false, "magnon_bandwidth_meV": null, "mean_spins_with_what_they_induce_μB": {"Mo": 3.0}, "chief_couplings": [{"pair": "Mo–Mo", "distance_Å": 5.4, "neighbours": 6, "J_meV": -0.02}, {"pair": "Mo–Mo", "distance_Å": 5.63, "neighbours": 6, "J_meV": -0.01}, {"pair": "Mo–Mo", "distance_Å": 7.8, "neighbours": 6, "J_meV": 0.0}, {"pair": "Mo–Mo", "distance_Å": 9.38, "neighbours": 2, "J_meV": 0.0}]}, "structure": {"cell": {"a": 5.398, "c": 9.376}, "sites": [["Na", "2b", 0, 0, 0], ["Mg", "2c", "1/3", "2/3", 0.25], ["Mo", "2d", "2/3", "1/3", 0.25], ["F", "12i", 0.0108, 0.3598, 0.139]], "relaxed_in": "r²SCAN+U (U = 2.7 eV on Mo)", "starting_structure": "a calculated one from the Alexandria database"}, "ground_state": {"method": "r²SCAN+U", "program": "dft", "energy_above_hull_meV_per_atom": 21, "magnetic_order": "ferromagnetic", "kind_of_order_is_decided_in_this_method": false}, "notes_on_the_results": {"notes": ["They are fitted to E = −Σ J e·e over pairs of unit vectors, so a positive J favours parallel spins. There are 4 couplings, out to 9.4 Å, which take in those of longer bonds. The fit has no separate term for one bond within that reach, at 9.35 Å, so its coupling is either missing or taken in by others. The fit misses the energies by 0.00 meV per spin, where those energies span 0.14 meV per spin. One of the orders lies 0.14 meV per spin below the calculated order.", "All of one atom's couplings add up to: Mo −0.20 meV.", "Cooled in UppASD, the model ends in a spiral with a period of about 6.6 Å, 0.14 meV per spin below this order. In that state the Mo–Mo pairs at 5.40 Å that are parallel in this order have a mean cosine of −0.35, and the Mo–Mo pairs at 5.63 Å that are parallel in this order have a mean cosine of −0.31.", "In a classical Monte Carlo (UppASD) the cooled state orders at 0.12 K, against 0.29 K in mean field. Since that state isn't the collinear order that was calculated, neither of its temperatures is given as a value.", "The remaining notes are on the crystal's structure and ground state.", "The magnetic order is undecided, since the lowest states are too close to rank with confidence."]}, "run_times": {"this_property": ["r²SCAN+U single point, 2 runs (18 atoms, 48 k-points, spin-polarised): 18 to 27 s each on 4 vCPUs (Intel Xeon).", "r²SCAN+U single point, 9 runs (36 atoms, spin-polarised): from 11 s to 37 s (both of those: 48 k-points) on 16 vCPUs (Intel Xeon), summing to 3.0 min.", "UppASD, classical Heisenberg Monte Carlo temperature scan with the model's ground state (2 spins and 20 couplings per cell, supercells of some thousands of spins): 35 s on 16 vCPUs (AMD EPYC).", "Together these used 61 vCPU-minutes."]}}